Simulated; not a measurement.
{"material": "amorphous Nb₂₅Ni₂₅Ti₂₅Zr₂₅", "nominal_atomic_percent": {"Nb": 25.0, "Ni": 25.0, "Ti": 25.0, "Zr": 25.0}, "how_its_cells_were_made": "The learned potential PET-MAD-S 1.6 cooled 6 melts of about 96 atoms (starting temperature 1800 to 2200 K) at 14 to 17 K/ps, with its pressure corrected to DFT's, to 45% of their starting temperature, and then to 300 K in a few ps. VASP, in r²SCAN at one k-point, without spin, then relaxed each glass's atoms and volume at 0 K. So fast a quench leaves more disorder than a real glass has, and the composition may really crystallise or unmix.", "cell": "Number 3 of 6. One cell's values scatter about the glass's.", "atoms_in_the_cell": {"Nb": 24, "Ni": 24, "Ti": 24, "Zr": 24}, "structure": {"method": "A learned potential's quench, relaxed in r²SCAN by VASP.", "cubic_cell_side_angstrom": 11.81, "positions_angstrom": {"Nb": [[3.04, 8.56, 10.75], [11.45, 10.9, 6.53], [10.74, 6.31, 7.79], [4.07, 10.47, 1.11], [0.19, 8.19, 6.53], [3.04, 3.61, 9.88], [1.71, 10.93, 11.13], [9.76, 4.18, 9.63], [6.43, 2.58, 7.08], [9.68, 11.79, 4.66], [4.7, 10.11, 5.92], [10.52, 7.04, 1.69], [7.77, 0.64, 2.79], [0.56, 1.89, 6.33], [6.6, 10.87, 0.67], [0.45, 3.26, 8.65], [3.7, 1.27, 11.47], [2.45, 0.31, 5.97], [8.91, 4.64, 2.86], [9.05, 10.05, 1.81], [8.41, 5.31, 11.79], [10.94, 9.34, 11.72], [8.4, 8.3, 11.47], [7.26, 9.71, 8.8]], "Ni": [[5.48, 10.94, 3.28], [3.65, 5.4, 7.99], [7.63, 2.94, 9.61], [10.27, 1.92, 10.55], [0.51, 2.53, 2.21], [6.56, 5.22, 3.68], [10.78, 3.92, 6.69], [9.19, 11.08, 7.84], [3.13, 11.64, 3.54], [6.28, 8.74, 1.97], [0.82, 4.74, 10.59], [4.73, 3.43, 4.69], [6.38, 8.38, 6.39], [6.85, 3.57, 1.79], [0.5, 8.66, 9.7], [6.32, 6.23, 10.7], [4.81, 0.42, 7.36], [9.74, 2.23, 2.76], [3.36, 5.51, 4.43], [9.1, 2.36, 5.27], [5.08, 2.05, 9.25], [7.07, 0.53, 8.74], [7.79, 6.81, 5.14], [3.75, 9.23, 3.51]], "Ti": [[5.49, 7.59, 4.06], [8.67, 2.53, 0.55], [11.2, 3.36, 4.28], [10.02, 8.99, 9.04], [7.01, 2.87, 4.32], [6.45, 1.45, 11.12], [6.37, 6.2, 1.42], [2.06, 0.82, 1.63], [0.81, 1.95, 11.11], [2.38, 2.69, 3.97], [4.94, 1.01, 4.83], [5.35, 3.85, 11.7], [4.36, 4.57, 2.58], [5.78, 4.55, 8.99], [8.35, 7.48, 2.89], [2.43, 3.72, 0.82], [5.69, 8.44, 11.25], [1.2, 5.11, 2.9], [7.39, 9.82, 4.02], [10.57, 6.67, 10.58], [1.39, 7.46, 3.68], [3.83, 6.0, 10.9], [0.42, 0.45, 3.9], [1.82, 9.85, 4.88]], "Zr": [[4.87, 10.9, 9.77], [3.74, 7.33, 1.72], [1.16, 6.84, 0.38], [10.58, 6.31, 4.66], [9.46, 1.74, 7.82], [2.26, 9.73, 8.03], [5.59, 5.47, 6.16], [10.83, 9.29, 3.86], [11.53, 11.61, 9.33], [11.04, 4.18, 0.75], [4.99, 7.73, 8.49], [7.28, 11.78, 6.15], [8.45, 4.67, 6.51], [10.93, 0.41, 1.22], [3.22, 7.53, 6.05], [2.45, 0.93, 8.82], [8.02, 6.83, 8.79], [5.01, 1.67, 2.1], [1.65, 6.55, 8.87], [1.32, 9.7, 1.88], [1.29, 5.0, 5.93], [8.98, 8.78, 6.33], [8.81, 11.48, 10.72], [3.5, 3.04, 6.91]]}}, "density": {"method": "The volume that VASP's r²SCAN gave after the learned potential's quench.", "known_error": "Against 31 measured amorphous metals it was 3% high on average, and its root-mean-square error in a change was 9%.", "g_per_cm3": 7.03}, "resistivity": {"method": "Calculated by the Kubo–Greenwood formula, in r²SCAN without spin, by our plane-wave PAW DFT code, at 500 eV on a shifted 3×3×3 mesh. The formula's delta function is broadened to a half-width of 0.1 eV at 1/e of its height. The conductivity is averaged over the axes. The structure is VASP's relaxed one, with no thermal motion, so the temperature enters only by the Fermi function. Spin–orbit coupling, localisation beyond the cell, and a real sample's impurities, voids and surfaces are left out.", "known_error": "It narrowly missed our bar on 93 measured amorphous metals with under 40% of Mn, Fe and Co. It was about 10% low on average, and the root-mean-square error of the logarithm was 26% (32% among films), against 53% for one constant. By a split made afterwards, the 71 that are based on transition metals give 21% against 28%, with 83% of clearly different pairs in the right order, where our bar is 85%. All ten that measure over 300 µΩ cm came out at 0.4 to 0.7 of that. Only one of the 93 held nitrogen, and none was a boride or phosphide of an early transition metal.", "cautions": ["Some of these results are doubtful; see the notes after them."], "at_300_k_microohm_cm": 153.0, "at_other_broadenings_microohm_cm": {"0.05 eV": 163.0, "0.2 eV": 149.0, "0.4 eV": 142.0}, "notes_on_the_results": {"cautions": ["In this cell, the program found no broadening at which the conductivity is level at 300 K.", "Among the checked alloys that were calculated at 100 to 200 µΩ cm, one constant did as well as this method (22%), so a small difference from another such alloy may not be real."]}}, "density_of_states": {"method": "Our sums over the same levels, in r²SCAN without spin, by our plane-wave PAW DFT code, each broadened by exp(−x²/s²) with s = 0.15 eV, and counting both spins.", "known_error": "It wasn't checked against measurements. A measured Sommerfeld coefficient is larger than the bare one, by the electrons' coupling to vibrations and spins.", "at_the_fermi_level_per_ev_and_atom": 0.98}, "run_times": ["r²SCAN ground state and Kubo–Greenwood sums in our DFT code (96 atoms): 350 s on 16 vCPUs (AMD EPYC)."]}